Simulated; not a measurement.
{"formula": "LaSeS", "space_group": "I4/mmm", "property": "optical response and colour of a metal", "method": {"name": "r²SCAN", "program": "dft", "known_error": "In our tests on 21 metals, its reflectance near 633 nm missed the measured one by 4 percentage points in the median, but by 19 to 28 in copper, TiN and AuAl₂, and in an earlier test by 38 in VN."}, "notes": ["The spectrum is that of independent particles, without local fields or spin–orbit coupling. The free electrons' damping isn't calculated, but taken as 0.1 eV. The transitions between bands are smeared by 0.1 eV, and their lifetimes, which would smooth peaks and dips, are left out.", "r²SCAN misplaces the f levels of La, so the transitions from or to them are unreliable.", "The lowest plasmon is taken as the first energy at which ε₁ rises through zero with an ε₂ under 2, or under 5 if that zero is sharp. The strongest peak of energy loss can lie far higher. Over 8 eV ε₁ often grazes zero, so the plasmon can be many eV wide, and another zero could have counted. Its energy hasn't been tested against measurement."], "caution": "The crystal's structure or ground state is in some doubt; see the notes after the results.", "values": {"unscreened_plasma_energy_of_free_electrons_eV": 5.05, "least_unscreened_plasma_energy_over_polarisations_eV": 0.58, "polarisation_of_plasmon_and_onset": "across c", "lowest_plasmon_eV": 10.79, "interband_onset_eV": null, "reflectance_percent": {"450 nm": 16, "550 nm": 29, "633 nm": 54, "650 nm": 56}, "permittivity_at_633_nm": {"ε1": 0.78, "ε2": 1.5}, "dip_in_reflectance": {"wavelength_nm": 450, "reflectance_percent": 16}, "interband_ε2": {"0.5 eV": 1.1, "0.75 eV": 1.3, "1 eV": 6.4, "1.25 eV": 2.1, "1.5 eV": 1.2, "2 eV": 1.2, "3 eV": 2.1, "5 eV": 7.7}, "colour_CIELAB": {"L*": 64, "a*": 17, "b*": 28, "C*": 33}, "sunlight_absorbed_by_an_opaque_piece_percent": 49, "daylight_through_a_10_nm_film_percent": 70, "width_of_hyperbolic_range_eV": 1.81, "absorption_of_a_small_sphere_in_water_um2_per_um3": {"400 to 700 nm": 27, "700 to 1350 nm": 4.2}, "mean_interband_ε2_from_800_to_2500_nm": 2.8}, "structure": {"cell": {"a": 4.141, "c": 16.948}, "sites": [["La", "4e", 0, 0, 0.1429], ["Se", "4c", 0, 0.5, 0], ["S", "4e", 0, 0, 0.316]], "relaxed_in": "r²SCAN", "starting_structure": "a calculated one from the Alexandria database"}, "ground_state": {"method": "r²SCAN", "program": "dft", "energy_above_hull_meV_per_atom": 49, "magnetic_order": "none"}, "notes_on_the_results": {"notes": ["A reflectance is a flat surface's at normal incidence, and the colour is that of its mirror reflection in daylight. They and ε are means over polarisations. The film is free-standing, and the sunlight is AM1.5G. The sphere is far smaller than the wavelength, and a value for a range is a mean over photon energy. The dip is the lowest clear local minimum from 390 to 750 nm, and its place is only rough.", "The crystal is so anisotropic that the film is calculated from the whole tensor of ε, and not from its mean. The film's value is the daylight that passes through flat grains which are much wider than the wavelength, averaged over all their orientations, for unpolarised light that falls face on. A single crystal 10 nm thick would pass 62 to 79%, depending on its orientation. A film whose grains are far smaller than its thickness would pass 70%, by Bruggeman's effective medium. We haven't tested either model of the grains against a measured film, and grains of a size between them can give a value outside both.", "The free electrons' plasma energy is 5.05 eV (6.2 across c and 0.6 along c). The plasmon is given for light polarised across c, where the crystal conducts best. That polarisation's ε₁ first rises through zero at 2.37 eV, but with an ε₂ of 2.1 that is too damped to count as a plasmon. With such a loss a zero counts only if its width is under a fifth of its energy, and this one's width is 0.75 eV. The lowest zero that is sharp, or has little loss, is the plasmon at 10.79 eV.", "Up to 8 eV, the mean ε₂ of the transitions between bands has local peaks of 7.8 at 1.0 eV, 9.7 at 4.6 eV, 9.7 at 5.8 eV and 10 at 6.7 eV. For light polarised across c, the ε₂ of the transitions between bands is already over 1 at 0.3 eV, the lowest energy that is looked at, so no onset is given. A clear window, in which it stays under 1 just above the plasmon, is looked for only where the plasmon lies under 5 eV.", "At 633 nm, by axis, ε is −3.6 + 1.9i across c and 9.5 + 0.59i along c. Depending on the polarisation, it reflects 67% across c and 26% along c, a contrast of 41 points.", "Between 0.5 and 5 eV, a small sphere of it in water absorbs with its most prominent peak at 1.97 eV, where its cross-section for each volume is 73 μm² per μm³ and ε is −3.5 + 1.9i for the polarisation that absorbs most. The sphere's plasmon needs ε₁ near −3.5 and a small ε₂.", "From 0.3 eV, the lowest energy that is looked at, to 2.11 eV the crystal is hyperbolic: ε₁ is negative for one polarisation and positive for another, and in both larger in size than ε₂. The loss matters least at 0.68 eV, where ε is −70 + 13i across c and 7.2 + 0.11i along c. Its upper end is set by the negative ε₁, and just beyond it ε is −1.9 + 1.9i across c.", "The remaining notes are on the crystal's structure and ground state.", "The crystal lies 49 meV per atom above another structure of this formula, one from the Materials Project in space group P2_1/c."]}, "run_times": {"this_property": ["r²SCAN single point with independent-particle optics (6 atoms, 512 k-points, 99 bands, k·p interpolation between the k-points): 97 s on 4 vCPUs (Intel Xeon)."]}}